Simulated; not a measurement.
{"formula": "La2Au", "space_group": "I4/mcm", "property": "Bader charges", "method": {"name": "r²SCAN, with Bader's analysis of the density", "program": "our DFT code", "known_error": "In our tests on over 100 crystals, our DFT code's and VASP's mean charges of an element differed by 0.01 e in the median, and by about 0.3 e at most, in perchlorates, where our DFT code's match a calculation with all the electrons."}, "notes": ["A Bader charge is not an oxidation state: in a salt it's usually smaller, and in an alloy it also counts how the atoms share the space.", "Our own script averages the atoms' charges, and gives any maximum of the density on a bond between two like atoms of a non-metal or metalloid to those atoms.", "Electrons between the atoms, as in an electride, count as an atom's unless the density has a maximum there.", "The values leave out spin–orbit coupling."], "caution": "The crystal's structure or ground state is in some doubt; see the notes after the results.", "structure": {"cell": {"a": 7.377, "c": 6.938}, "sites": [["La", "8h", 0.1763, 0.6763, 0], ["Au", "4a", 0, 0, 0.25]], "relaxed_in": "r²SCAN", "starting_structure": "a calculated one from the Alexandria database"}, "values": {"mean_charges_e": {"La": 0.83, "Au": -1.67}, "mean_basin_volumes_Å3": {"La": 30.8, "Au": 32.8}}, "ground_state": {"method": "r²SCAN", "program": "our DFT code", "energy_above_hull_meV_per_atom": 51, "magnetic_order": "antiferromagnetic"}, "notes_on_the_results": {"notes": ["The remaining notes are on the crystal's structure and ground state.", "The crystal lies 51 meV per atom above another structure of this formula, one from the Materials Project in space group Pnma.", "DFT often gives a metal weak moments that the real one lacks, so this one's may not be real."]}, "run_times": {"this_property": ["Our DFT code, r²SCAN single point with Bader charges, 2 runs (12 atoms, 256 k-points, spin-polarised): 46 to 67 s each on 16 vCPUs (Intel Xeon)."]}}